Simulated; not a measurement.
{"what": "The passage of one Si atom through graphene with a divacancy.", "series": ["Non-metal atoms through graphene with a divacancy (the atom changes)", "Si atoms through openings in graphene (the opening changes)", "Si atoms through sheets with a divacancy (the sheet changes)"], "method": "Plane-wave PAW DFT in VASP 6.6.1, with Gaussian smearing of 0.05 eV, and a correction of the energy for the cell's dipole. Structures, and every value that names no other method, are from r²SCAN+rVV10 on a shifted 2×2 k-mesh, at its own lattice constant. Structures, paths and vibrations are on quicker settings (450 eV, coarser grids and softer datasets), and the values under energies are single points at 500 eV. At each minimum and top the next lower total moment was tried too. So was the next higher, if the free guest and the empty sheet have that much, if moments were opposed, or if the gap for turning a spin was under 1.2 eV. Where a low-lying state had two or more unpaired electrons on separate atoms, one start with those opposed was tried as well. The values of HSE06+D3(BJ), rev-vdW-DF2, RPBE+D3(0) are single points at those structures, from r²SCAN+rVV10's lowest spin state and any of another total within 0.4 eV, and not their own minima or saddles. D3 is added by the library dftd3, with no three-body term. Each value under energies includes the change that r²SCAN+rVV10 gave on a shifted 4×4 k-mesh. The periodic cell is neutral, with one guest, and the sheet free-standing, with no substrate or field. Spin is collinear, with no spin–orbit coupling. Energies are static, with no zero-point or thermal terms, except where they say so.", "search": "The learned potential PET-MAD-S 1.6 proposed the structures: it dropped the atom on up to ten spots of each face (or of one, where they're alike) and put it at 16 random places in the sheet, all within 2.5 Å of the defect's middle. The minima and tops given here were then relaxed in r²SCAN+rVV10, with every atom free and the cell fixed, by our own optimiser. A hop's images were roughly relaxed across it, each with a spring to its proposed place, and its saddle was then converged with no spring. A saddle's order was tested only in the guest's own vibrations. The atom was also dropped into the widest channel in r²SCAN+rVV10 itself, and straight over the potential's best landing if that lay within the sheet and no other drop had reached it. The path is the lowest over all those hops, which may be joined through copies by symmetry. Hops that looked far lower than the highest weren't climbed. No path was tried on which the atom stays behind in place of one of the sheet's, or carries one away, so a lower route may exist.", "lab_check": "This kind missed its only measured barrier: r²SCAN+rVV10 gives 4.2 eV for H through flat graphene, four times the 1.0 eV that one lab infers for it (Sun et al., arXiv:1912.09220), perhaps of another process. H's binding to graphene is within 3% of a value inferred from its lifetime on graphite, and Si's bond in graphene's vacancy within 4% of its imaged length. Six of seven observed sites or moments are right. The exception is H on h-BN, which is seen on B in a thin film, and here rests unbonded. Nothing is checked for the chalcogenides, or for a barrier at a defect.", "known_errors": "The search can miss a lower path or minimum. Two random cases that were searched again, harder and from another seed, gave the same within 1 meV, which is too few to say how often. The cell's size is still untested for atoms. The other functionals are at the main one's lattice constant, so part of their spread is strain. In graphene and h-BN, RPBE gains about 0.8 eV for each Å by which the sheet's bonds lengthen in all, which can be most of a low barrier, and rev-vdW-DF2 a third of that. ", "definitions": "A minimum counts if the guest has pulled none of the sheet's atoms from its place and lies within 3.3 Å of the defect's axis, or else only where no other was found. A landing is the lowest such one that an atom dropped from that side relaxed into, which can lie within the sheet, or any lower one on the paths at over 0.5 Å from the middle on that side, if the way from there has the same top. A barrier is the path's top over that landing, so it leaves out the energy to get away again afterwards. The binding energy is the free atom's and the empty sheet's, less that of the deepest minimum that counts, which needn't lie on the path. A height is over the sheet's middle plane, as that lies about the atom. ", "empty_sheet": {"cell": "C70", "lattice_constant_A": 2.456, "faces_are_alike": true, "widest_straight_channel_radius_to_the_nuclei_A": 1.77, "buckling_A": 0.0, "cell_moment_muB": 0, "about": "It was relaxed from the lowest form that an earlier search, in our DFT code, had found from starts near the plain cut. One whose atoms have hopped to other sites could be lower.", "largest_move_as_the_opening_relaxed_A": 0.34}, "free_atom_moment_muB": {"r²SCAN+rVV10": 2.0, "HSE06+D3(BJ)": 2.0, "rev-vdW-DF2": 2.0, "RPBE+D3(0)": 2.0}, "outcome": "A trap lies on the path, out of which the atom has to climb about 5.6 eV in r²SCAN+rVV10, more than the barrier from above. In r²SCAN+rVV10 the top lies 2.6 eV under the free atom, so the barrier and any rate are only those of moving between two bound sites, and not of getting free. In r²SCAN+rVV10 the opening holds the atom 7.7 eV more tightly than the perfect sheet's face does, so getting away costs more than passing.", "energies": {"barrier_from_above_eV": {"r²SCAN+rVV10": 0.32, "HSE06+D3(BJ)": 0.4, "rev-vdW-DF2": 0.43, "RPBE+D3(0)": 0.49}, "binding_energy_eV": {"r²SCAN+rVV10": 8.23, "HSE06+D3(BJ)": 8.46, "rev-vdW-DF2": 7.57, "RPBE+D3(0)": 6.91}, "top_over_the_free_atom_eV": {"r²SCAN+rVV10": -2.59, "HSE06+D3(BJ)": -2.52, "rev-vdW-DF2": -2.55, "RPBE+D3(0)": -2.16}, "top_over_the_deepest_minimum_eV": {"r²SCAN+rVV10": 5.65, "HSE06+D3(BJ)": 5.95, "rev-vdW-DF2": 5.01, "RPBE+D3(0)": 4.75}, "deepest_minimum_over_an_adatom_on_the_perfect_sheet_eV": {"r²SCAN+rVV10": -7.67, "HSE06+D3(BJ)": -7.93, "rev-vdW-DF2": -6.88, "RPBE+D3(0)": -6.48}, "top_over_an_adatom_on_the_perfect_sheet_eV": {"r²SCAN+rVV10": -2.02, "HSE06+D3(BJ)": -1.98, "rev-vdW-DF2": -1.87, "RPBE+D3(0)": -1.73}}, "agreement": {"barrier_from_above": "The 4 functionals span 0.17 eV (53% of r²SCAN+rVV10's value), and agree on the sign.", "binding_energy": "The 4 functionals span 1.55 eV (19% of r²SCAN+rVV10's value), and agree on the sign.", "top_over_the_free_atom": "The 4 functionals span 0.43 eV (17% of r²SCAN+rVV10's value), and agree on the sign."}, "the_guest's_vibrations_per_cm": {"about": "Harmonic, and negative where imaginary. The sheet is held still, so the top's lowest, which is taken as the one along the path, can be real. Those under about 100, or 200 for H, are within the noise.", "at_the_landing_from_above": [186, 189, 384], "at_the_top": [-119, 284, 388]}, "what_zero_point_energy_would_add_to_the_barrier_eV": -0.01, "landing_from_above": {"height_A": 1.64, "nearest_neighbours_A": {"C": [2.11, 2.11, 2.14, 2.14]}, "moment_in_the_guest's_paw_sphere_muB": 0.0, "guest_bader_charge_e": 1.14, "largest_move_of_a_sheet_atom_A": 0.21, "cell_moment_muB": 0}, "deepest_minimum": {"height_A": 0.0, "nearest_neighbours_A": {"C": [1.89, 1.89, 1.89, 1.89]}, "moment_in_the_guest's_paw_sphere_muB": 0.0, "guest_bader_charge_e": 2.67, "largest_move_of_a_sheet_atom_A": 0.53, "sheet_bonds_opened": ["C–C from 1.80 to 2.68 Å", "C–C from 1.80 to 2.68 Å"], "cell_moment_muB": 0}, "top_of_the_path": {"height_A": 1.58, "nearest_neighbours_A": {"C": [1.95, 1.95]}, "moment_in_the_guest's_paw_sphere_muB": 0.0, "guest_bader_charge_e": 1.35, "largest_move_of_a_sheet_atom_A": 0.31, "cell_moment_muB": 0, "energy_of_deforming_the_sheet_alone_eV": 2.06}, "path": {"about": "From above to below, in r²SCAN+rVV10 on the quicker settings and the coarser mesh. Energies count from the landing from above, and the images' include the smearing's entropy. Images are only roughly relaxed, on springs, and can lie a few per cent over a saddle. Of two humps in a hop that mirror each other only one was climbed.", "steps": [{"minimum_eV": 0.0, "height_A": 1.64, "nearest_neighbours_A": {"C": [2.11, 2.11, 2.14, 2.14]}}, {"hop": "climbed", "top_eV": 0.35, "images_height_A": [1.64, 1.58, 1.27, 0.89, 0.45, -0.0], "images_eV": [0.0, 0.35, -1.19, -2.9, -4.64, -5.25], "images_cell_moment_muB": [0.0, 0.0, 0.0, 0.0, 0.0, 0.0]}, {"minimum_eV": -5.25, "height_A": -0.0, "nearest_neighbours_A": {"C": [1.89, 1.89, 1.89, 1.89]}}, {"hop": "a copy of another by symmetry", "top_eV": 0.35, "images_height_A": [0.0, -0.45, -0.89, -1.27, -1.58, -1.64], "images_eV": [-5.25, -4.64, -2.9, -1.19, 0.35, 0.0], "images_cell_moment_muB": [0.0, 0.0, 0.0, 0.0, 0.0, 0.0]}, {"minimum_eV": 0.0, "height_A": -1.64, "nearest_neighbours_A": {"C": [2.11, 2.11, 2.14, 2.14]}}], "crosses_this_far_from_the_axis_A": 0.0}, "structures": {"about": "Cartesian positions in Å, from r²SCAN+rVV10, of the guest and then of 24 of the sheet's atoms about its way.", "cell": [[14.737, 0.0, 0.0], [-7.368, 12.762, 0.0], [0.0, 0.0, 14.0]], "empty": ["C -1.94 2.46 0.00", "C -0.87 1.54 0.00", "C -1.89 3.87 0.00", "C 0.87 -1.54 0.00", "C 1.94 -2.46 0.00", "C 1.77 0.02 0.00", "C 3.10 -0.45 0.00", "C 0.43 2.20 0.00", "C 1.69 1.47 0.00", "C -0.64 4.52 0.00", "C 0.53 3.72 0.00", "C 3.20 -1.85 0.00", "C 4.29 0.30 0.00", "C 2.95 2.32 0.00", "C 4.24 1.71 0.00", "C 1.78 4.49 0.00", "C 3.00 3.79 0.00", "C -2.95 -2.32 0.00", "C -3.10 0.45 0.00", "C -1.77 -0.02 0.00", "C -3.20 1.85 0.00", "C -0.53 -3.72 0.00", "C -1.69 -1.47 0.00", "C -0.43 -2.20 0.00"], "landing_from_above": ["Si 0.61 1.07 1.59", "C -1.92 2.43 0.20", "C -0.83 1.44 0.10", "C -1.87 3.85 0.14", "C 0.85 -1.55 -0.12", "C 1.93 -2.45 0.02", "C 1.66 0.00 0.11", "C 3.07 -0.45 0.21", "C 0.47 2.25 -0.19", "C 1.71 1.53 -0.19", "C -0.63 4.54 0.00", "C 0.54 3.76 -0.15", "C 3.18 -1.83 0.16", "C 4.27 0.30 0.14", "C 2.99 2.35 -0.14", "C 4.24 1.72 0.00", "C 1.79 4.51 -0.19", "C 3.01 3.80 -0.19", "C -2.96 -2.33 -0.12", "C -3.09 0.44 0.01", "C -1.77 -0.04 -0.13", "C -3.17 1.84 0.15", "C -0.54 -3.73 -0.12", "C -1.70 -1.51 -0.14", "C -0.45 -2.22 -0.14"], "deepest_minimum": ["Si 0.00 0.00 0.00", "C -1.77 2.45 0.16", "C -0.50 1.80 0.28", "C -1.81 3.89 0.13", "C 0.50 -1.80 0.27", "C 1.77 -2.45 0.16", "C 1.81 0.47 -0.28", "C 3.00 -0.31 -0.16", "C 0.65 2.56 0.09", "C 1.89 1.84 -0.09", "C -0.61 4.63 0.11", "C 0.63 3.96 0.06", "C 3.00 -1.73 0.00", "C 4.27 0.37 -0.13", "C 3.11 2.53 -0.06", "C 4.31 1.79 -0.11", "C 1.86 4.65 0.01", "C 3.09 3.93 -0.01", "C -3.11 -2.53 -0.06", "C -3.00 0.31 -0.16", "C -1.81 -0.47 -0.28", "C -3.00 1.73 0.00", "C -0.63 -3.96 0.06", "C -1.89 -1.84 -0.09", "C -0.65 -2.56 0.09"], "top_of_the_path": ["Si 0.45 0.78 1.57", "C -1.86 2.44 0.21", "C -0.67 1.60 0.20", "C -1.85 3.86 0.13", "C 0.73 -1.70 -0.22", "C 1.87 -2.46 -0.02", "C 1.72 0.22 0.20", "C 3.04 -0.39 0.21", "C 0.56 2.39 -0.13", "C 1.79 1.68 -0.13", "C -0.62 4.57 0.01", "C 0.59 3.84 -0.12", "C 3.11 -1.79 0.14", "C 4.27 0.33 0.13", "C 3.03 2.43 -0.12", "C 4.27 1.75 0.01", "C 1.82 4.57 -0.17", "C 3.05 3.86 -0.17", "C -3.02 -2.41 -0.12", "C -3.07 0.39 -0.02", "C -1.84 -0.22 -0.22", "C -3.11 1.80 0.14", "C -0.58 -3.82 -0.12", "C -1.78 -1.64 -0.18", "C -0.53 -2.36 -0.18"]}, "run_times": ["r²SCAN+rVV10 relaxations of the perfect sheet's unit in VASP, at eight lattice constants (2 atoms): 292 s on 8 vCPUs (AMD EPYC).", "r²SCAN+rVV10 relaxation in VASP, with any trials of other spin states, 5 runs (70 to 71 atoms): 962 to 5,927 s each on 16 vCPUs (AMD EPYC, Intel Xeon).", "a search for resting places and paths, by the learned potential PET-MAD-S 1.6 (71 atoms): 117 s on 8 vCPUs (AMD EPYC).", "r²SCAN+rVV10 relaxation of one image across its path, in VASP, 4 runs (71 atoms): 1,587 to 7,682 s each on 16 vCPUs (AMD EPYC, Intel Xeon).", "r²SCAN+rVV10 search for a saddle in VASP, with the guest's vibrations and any trials of other spin states there (71 atoms): 3,968 s on 16 vCPUs (AMD EPYC).", "single points in VASP, with any trials of other spin states, by r²SCAN+rVV10, rev-vdW-DF2, RPBE+D3(0), 4 runs (70 to 71 atoms): 2,053 to 5,196 s each on 16 vCPUs (AMD EPYC, Intel Xeon).", "single points in VASP, with any trials of other spin states, by r²SCAN+rVV10, HSE06+D3(BJ), 4 runs (70 to 71 atoms): 1,375 to 2,567 s each on 32 vCPUs (AMD EPYC).", "single points in VASP, with any trials of other spin states, by r²SCAN+rVV10 (70 atoms): 2,887 s on 16 vCPUs (AMD EPYC).", "the guest's vibrations by finite differences, in r²SCAN+rVV10, in VASP (71 atoms): 659 s on 16 vCPUs (Intel Xeon).", "single points in VASP, with any trials of other spin states, by r²SCAN+rVV10, rev-vdW-DF2, RPBE+D3(0) (1 atoms): 624 s on 8 vCPUs (AMD EPYC).", "single points in VASP, with any trials of other spin states, by r²SCAN+rVV10, HSE06+D3(BJ) (1 atoms): 360 s on 8 vCPUs (AMD EPYC).", "single points in VASP, with any trials of other spin states, by r²SCAN+rVV10 (1 atoms): 328 s on 8 vCPUs (AMD EPYC)."]}